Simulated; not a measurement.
{"formula": "RbLaMgSe3", "space_group": "Cmcm", "property": "relaxed structure and formation energy", "method": {"name": "r²SCAN+rVV10", "program": "dft"}, "notes": ["A learned potential took the relaxation's first steps, and DFT finished it. No distortion of lower symmetry was looked for, except any that an order of spins or orbitals brings, so the crystal may be unstable against one.", "The hull is built from a list of measured and predicted phases of these elements, in the same method. Most of those were relaxed by a learned potential and then loosely by DFT, which in a few left the potential's cell as it was.", "A label such as Se1 counts that element's sites, in the structure's order.", "The formation energy is relative to bcc Rb, double hcp La, hcp Mg and trigonal Se.", "Our list of phases has no other structure of this formula, so none was compared.", "The gap in r²SCAN+rVV10 is typically 20 to 30% too narrow, by our tests."], "values": {"formation_energy_eV_per_atom": -1.833, "energy_above_hull_meV_per_atom": 49, "cohesive_energy_eV_per_atom": 4.33, "band_gap_eV": 2.91, "gap_is_direct": false, "least_direct_gap_eV": 3.03, "density_g_per_cm3": 4.23, "volume_Å3_per_atom": 31.79, "magnetic_order": "none", "dimensions_of_bonding": 3, "is_polar": false, "nearest_neighbours_Å": {"Mg–Se": 2.53, "La–Se": 3.01, "Rb–Se": 3.49}, "neighbours": {"Rb": "8 Se (2 at 3.49, 4 at 3.62 and 2 at 4.08 Å) and 2 Mg at 3.93 Å [1 more Se at 4.71 Å]", "La": "6 Se (4 at 3.01 and 2 at 3.06 Å) [LaSe₆ octahedron, angles 86 to 94°]", "Mg": "4 Se (2 at 2.53 and 2 at 2.64 Å) [MgSe₄ tetrahedron, angles 107 to 116°]", "Se1": "2 Mg at 2.64 Å (113° apart), 2 La at 3.06 Å and 2 Rb at 3.49 Å", "Se2": "1 Mg at 2.53 Å, 2 La at 3.01 Å and 3 Rb (2 at 3.62 and 1 at 4.08 Å)"}, "shortest_distances_of_other_pairs_Å": {"La–Mg": 3.7}, "lowest_mixture_of_other_formulas": [{"formula": "RbLaSe2", "space_group": "R-3m", "share_of_atoms": 0.667, "formation_energy_eV_per_atom": -2.088, "structure_is_from": "the Materials Project"}, {"formula": "MgSe", "space_group": "Fm-3m", "share_of_atoms": 0.333, "formation_energy_eV_per_atom": -1.473, "structure_is_from": "the Materials Project"}], "energy_above_that_mixture_meV_per_atom": 49}, "structure": {"cell": {"a": 4.402, "b": 14.842, "c": 11.677}, "sites": [["Rb", "4c", 0, 0.2566, 0.25], ["La", "4a", 0, 0, 0], ["Mg", "4c", 0, 0.5372, 0.25], ["Se", "4c", 0, 0.9393, 0.25], ["Se", "8f", 0, 0.3724, 0.5665]], "relaxed_in": "r²SCAN+rVV10", "before_relaxation": {"source": "a calculated one from the Alexandria database", "space_group": "Cmcm", "cell": {"a": 4.436, "b": 15.462, "c": 11.787}, "sites": [["Rb", "4c", 0, 0.254, 0.25], ["La", "4a", 0, 0, 0], ["Mg", "4c", 0, 0.533, 0.25], ["Se", "4c", 0, 0.9383, 0.25], ["Se", "8f", 0, 0.3782, 0.5676]]}}, "notes_on_the_results": {"notes": ["Through its 6 Se, La shares edges with 2 La and 4 Mg, and corners with 2 La (La–Se–La 146°). Through its 4 Se, Mg shares edges with 4 La, and corners with 2 Mg (Mg–Se–Mg 113°). That count leaves out Rb.", "No moments survive from a start with parallel spins.", "The band gap is indirect, from Γ to the zone-boundary point k = (0, 1, 0). The least direct gap lies at the zone-boundary point k = (0, 1, 0). Here k is in the reciprocal axes of the conventional cell."], "on_the_method": {"known_error": "On compounds with a large volume per atom in our tests, it missed measured formation enthalpies by 0.06 eV per atom and volumes by 1.7% on average. Its competing phases and elements may have used any of our builds. Put on one zero, their energies agreed within 0.13 meV per atom in nine of ten, but about one magnetic run in fifty ended in another state."}}, "run_times": {"relaxation_and_ground_state": ["The learned potential PET-MAD, first guess at the structure, which DFT may not use (12 atoms): 13 s on 4 vCPUs (Intel Xeon).", "r²SCAN+rVV10 single point, 2 runs (12 atoms): 24 s (24 k-points, spin-polarised) and 26 s (120 k-points) on 4 vCPUs (Intel Xeon).", "r²SCAN+rVV10 relaxation (12 atoms, 24 k-points, 5 steps): 28 s on 4 vCPUs (Intel Xeon).", "r²SCAN+rVV10 single point with band energies (12 atoms, 24 k-points, bands at 56 k-points): 16 s on 16 vCPUs (Intel Xeon).", "r²SCAN+rVV10 single point with band energies (12 atoms, 24 k-points, bands at 9 k-points): 21 s on 4 vCPUs (Intel Xeon).", "Together these used 12 vCPU-minutes."]}}